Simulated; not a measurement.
{"formula": "K2AgVS4", "space_group": "Fddd", "property": "the band gap in LAK, TASK, mTASK or HLE17, semilocal stand-ins for a hybrid", "method": {"name": "a meta-GGA made for gaps, starting from the crystal as relaxed in r²SCAN+rVV10", "program": "VASP 6.6.1", "settings": {"functional": "LAK"}, "run_in": "LAK", "in_general": "Each meta-GGA is self-consistent on the ground state's structure and magnetic order, without spin–orbit coupling. In our tests against measured gaps, mean errors for s–p semiconductors and wide-gap insulators were: TASK +0.1 and −0.5 eV, mTASK +0.4 and +0.5, LAK −0.2 and −2.4, HLE17 −0.3 and −1.7, and r²SCAN −0.6 and −2.5. All were low for oxides with empty d shells, and TASK averaged −0.7 in oxides and fluorides. VASP gives the levels, and our own scripts find the band edges. Any check in GPAW calls Libxc through a wrapper of our own for LAK and HLE17, and makes some of its PAW files afresh."}, "structure": {"origin_choice": 2, "cell": {"a": 5.765, "b": 12.811, "c": 21.943}, "sites": [["K", "16g", 0.125, 0.125, 0.443], ["Ag", "8a", 0.125, 0.125, 0.125], ["V", "8b", 0.125, 0.125, 0.625], ["S", "32h", 0.0787, 0.2733, 0.9332]], "relaxed_in": "r²SCAN+rVV10", "starting_structure": "a measured one from the Crystallography Open Database"}, "values": {"band_gap_in_LAK_in_eV": 1.69, "excess_of_the_least_direct_gap_over_the_band_gap_in_LAK_in_eV": 0.05}, "notes_on_the_results": {"notes": ["Band gap in LAK, by VASP, on the structure that r²SCAN+rVV10 gave: 1.69 eV, indirect, from a point near k = (0.49, 0, 0) to Γ. The least direct gap is 1.73 eV, at a point near k = (0.49, 0, 0). Here k is in the reciprocal axes of the conventional cell.", "Band gap in r²SCAN+rVV10 itself, by our DFT code in the ground state: 1.53 eV, indirect, from a point near k = (0.49, 0, 0) to Γ."]}, "run_times": {"this_calculation": ["VASP, LAK ground state and band-edge search (16 atoms, 32 k-points): 12 min on 16 vCPUs (Intel Xeon)."]}}